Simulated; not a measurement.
{"material": "amorphous Sn₅₆Hf₂₃Al₂₁ oxide", "nominal_atomic_percent": {"Al": 7.25, "Hf": 7.94, "O": 65.46, "Sn": 19.34}, "how_its_cells_were_made": "The learned potential PET-MAD-S 1.6 cooled 6 melts of about 100 atoms (starting temperature 3400 to 4300 K) at 75 to 95 K/ps, with its pressure corrected to DFT's, to 45% of their starting temperature, and then to 300 K in a few ps. VASP, in r²SCAN+rVV10 without spin, then relaxed each glass's atoms and volume at 0 K. Springs kept the hot anions from pairing. So fast a quench leaves more disorder than a real glass has, and the composition may really crystallise or unmix.", "cell": "Number 6 of 6. One cell's values scatter about the glass's.", "atoms_in_the_cell": {"Al": 8, "Hf": 8, "O": 66, "Sn": 19}, "structure": {"method": "A learned potential's quench, last relaxed in r²SCAN+rVV10 by our DFT code.", "cubic_cell_side_angstrom": 10.749, "positions_angstrom": {"Al": [[3.34, 7.8, 0.17], [9.91, 3.39, 8.85], [4.61, 4.15, 6.58], [5.72, 0.04, 10.59], [0.38, 1.02, 1.98], [0.06, 10.6, 5.01], [2.26, 3.47, 1.56], [3.82, 5.88, 8.92]], "Hf": [[6.98, 3.76, 8.86], [7.96, 9.15, 6.8], [1.64, 8.9, 2.76], [0.52, 8.63, 8.0], [0.17, 5.94, 2.94], [8.58, 7.36, 10.53], [3.83, 6.02, 3.35], [1.97, 2.89, 4.5]], "O": [[2.5, 6.68, 9.76], [7.59, 6.87, 5.99], [3.67, 9.19, 3.03], [2.48, 1.16, 8.57], [5.35, 5.15, 9.48], [9.77, 1.19, 0.91], [1.23, 2.36, 2.63], [5.37, 2.55, 5.82], [2.87, 4.35, 8.88], [4.24, 1.04, 0.02], [0.34, 4.66, 9.32], [4.14, 10.71, 6.61], [10.59, 7.96, 3.17], [9.1, 1.75, 4.72], [4.71, 4.91, 4.9], [3.29, 9.34, 10.02], [6.66, 2.03, 2.98], [8.8, 4.36, 7.75], [8.68, 3.51, 10.11], [10.04, 1.55, 8.91], [9.14, 5.76, 3.96], [1.22, 4.93, 1.45], [2.38, 8.64, 7.48], [5.78, 4.95, 2.68], [9.07, 9.12, 0.67], [1.92, 2.27, 0.15], [0.36, 4.25, 4.3], [3.8, 3.96, 0.67], [5.54, 10.54, 8.82], [7.37, 0.76, 10.74], [7.58, 10.42, 2.58], [4.86, 2.83, 8.26], [5.66, 10.29, 4.23], [5.94, 8.56, 6.98], [9.71, 8.07, 6.77], [9.07, 3.56, 2.21], [8.49, 9.53, 8.7], [4.22, 6.7, 1.34], [9.9, 6.41, 1.05], [2.78, 3.71, 6.21], [6.36, 3.35, 0.21], [0.26, 3.13, 7.32], [7.83, 6.81, 8.6], [0.52, 10.08, 9.52], [1.59, 10.56, 1.46], [7.17, 0.21, 6.28], [6.29, 4.72, 7.15], [10.74, 10.3, 6.83], [7.1, 6.42, 0.54], [10.4, 7.31, 9.35], [3.61, 1.68, 4.03], [3.11, 4.07, 3.13], [8.94, 9.78, 4.89], [5.57, 9.33, 0.82], [4.07, 5.88, 7.18], [7.55, 7.82, 2.94], [1.76, 9.79, 4.68], [10.61, 10.55, 3.18], [5.35, 7.29, 3.96], [4.77, 7.51, 9.08], [1.75, 7.83, 1.05], [7.3, 2.02, 8.19], [2.01, 6.78, 3.56], [1.02, 1.38, 5.45], [7.26, 4.19, 4.64], [0.52, 6.18, 6.88]], "Sn": [[9.25, 0.03, 10.06], [5.78, 8.95, 2.72], [8.01, 2.46, 0.99], [3.65, 2.75, 9.83], [0.78, 6.12, 10.62], [3.67, 10.54, 4.65], [1.52, 4.64, 7.51], [9.07, 9.15, 2.78], [9.24, 6.18, 7.18], [0.77, 1.23, 7.54], [5.56, 5.17, 0.71], [6.03, 6.64, 7.56], [4.19, 9.2, 8.08], [7.47, 0.63, 4.32], [5.72, 1.2, 7.31], [9.13, 3.64, 4.16], [2.25, 0.23, 10.4], [7.11, 6.16, 4.09], [5.43, 3.26, 3.93]]}}, "density": {"method": "The volume that VASP's r²SCAN+rVV10 gave after the learned potential's quench.", "known_error": "It was 4% from the measured density (root mean square) in 45 oxide glasses and dense films.", "g_per_cm3": 6.62}, "thermal_conductivity": {"method": "Calculated by the harmonic theory of Allen and Feldman, in r²SCAN+rVV10 without spin, by our plane-wave PAW DFT code. That relaxed the cell's atoms again at its volume, to 0.003 eV/Å, and found its force constants by perturbation theory, at 500 eV and Γ. They were interpolated to 4×4×4 wavevectors, with the long-ranged forces of the Born charges. A mode's diffusivity sums its couplings to the others by the heat flux, and we gave that sum's delta function a Gaussian's standard deviation of 1.2 meV, which is four spacings of the lower half of the modes. The modes have Bose–Einstein statistics, and the structure is frozen at every temperature. Anharmonicity, the long free paths of sound waves, any electrons' heat and a film's interfaces are left out.", "known_error": "It usually reads low, and it failed its check on films. For about 55 bulk oxide glasses at room temperature, it gave a median 0.8 of the measured value, and 0.65 to 1.1 for eight in ten. About a quarter of those were measured as diffusivities, which we multiplied by our own heat capacities. For 19 oxide and nitride films the median was 0.8 too, but that range was 0.5 to 1.6, and it predicted the changes between one laboratory's films no better than assuming none. In–Zn and In–Ga–Zn oxides read 0.45 to 0.75, and no oxide of Hf or Zr could be checked. Other temperatures are nearly unchecked, and the cold values can be much lower still, as Si₃N₄'s was at 100 K.", "cautions": ["Some of these results are doubtful; see the notes after them."], "at_300_k_w_per_m_k": 0.783, "along_x_y_and_z_at_300_k_w_per_m_k": [0.822, 0.819, 0.709], "by_temperature_w_per_m_k": {"100 K": 0.396, "150 K": 0.539, "200 K": 0.646, "250 K": 0.726, "300 K": 0.783, "400 K": 0.857, "500 K": 0.898, "600 K": 0.923}, "notes_on_the_results": {"cautions": ["In this cell, the Bragg reflections are near or over our limit for a glass, so there may be some crystalline order."]}}, "dielectric_response": {"method": "Perturbation theory in r²SCAN+rVV10 by our DFT code, on a shifted 2×2×2 mesh, with the ions' part from the harmonic modes at Γ. One soft mode can dominate that part in a cell.", "known_error": "These weren't themselves checked against measurements. In 356 oxide cells both constants were a median 2% above those of a method in VASP, whose static constant erred by about 25% against measured oxides. That one was 1.6 to 1.8 times too high for five of nine films with much La or Zr, and only 0.4 to 0.6 of the four highest measured constants, those of Nb₂O₅, SrTa₂O₆, LaLuO₃ and a bismuth borate.", "electronic_dielectric_constant": 3.95, "static_dielectric_constant": 16.0, "mean_born_charges_e": {"Al": 3.02, "Hf": 4.84, "O": -2.12, "Sn": 4.07}}, "run_times": ["r²SCAN+rVV10 relaxation, perturbation theory with a field and Allen–Feldman sums in our DFT code (101 atoms): 659 s on 16 vCPUs (AMD EPYC)."]}